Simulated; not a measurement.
{"formula": "Sn", "space_group": "Fm-3m", "property": "phonon spectrum", "method": {"name": "harmonic phonons by finite displacements in r²SCAN", "program": "Our DFT code for the forces and phonopy 4.13 for the interpolation, with our own scripts for the force constants and sums", "known_error": "In our tests of r²SCAN, 11 of 136 crystals with a measured structure had an imaginary mode, and in 7 crystals whose lowest mode was at 20i to 73i cm⁻¹, VASP's lay within 9 cm⁻¹ of it."}, "notes": ["The force constants are from frozen waves at 11 distinct wavevectors, on a superlattice that is at least 16 Å across.", "The electrons are smeared by 0.15 eV, which weakens any anomaly that comes from the Fermi surface.", "The zone's boundary is listed only where a wave doubles the cell.", "In a metal an imaginary mode can depend on the functional: in our test on a compound without moments, one of about 70i cm⁻¹ in r²SCAN was a real 75 in PBEsol.", "The k-points can move a metal's low modes far: in our tests a denser mesh raised one by half in one metal, and made a large imaginary one real in another.", "The dispersion's lines are in the reciprocal axes of the conventional cell, and run from Γ up to the wave that doubles the primitive cell. A point with * is interpolated, which is least sure for the lowest branches, and can make a real mode imaginary.", "A negative frequency is an imaginary one.", "The values leave out spin–orbit coupling.", "The remaining notes are on the crystal's structure and ground state.", "r²SCAN puts grey tin, the reference for Sn, about 0.1 eV per atom too far below white tin, the metal (against the real difference in Mehl et al., arXiv:2010.07168). So a metal's formation energy can be about 0.1 eV too high for each Sn atom, as our fit to measured intermetallics also finds, with a wide scatter. That changes its energy above the hull only where elemental Sn is a competing phase."], "caution": "Some of these results are doubtful; see the notes after them.", "structure": {"cell": {"a": 4.781}, "sites": [["Sn", "4a", 0, 0, 0]], "relaxed_in": "r²SCAN", "starting_structure": "a calculated one from the Materials Project"}, "values": {"has_imaginary_modes": true, "most_imaginary_frequency_cm-1": -47, "most_imaginary_at": "X", "highest_frequency_cm-1": 89, "frequencies_at_zone_boundary_cm-1": {"X": [-47, -47, 41], "L": [15, 15, 89]}, "dispersion_cm-1": {"(ζ, 0, 0)": {"ζ = 0": [0, 0, 0], "ζ = 1/4*": [29, 29, 44], "ζ = 1/2": [34, 34, 74], "ζ = 3/4*": [-29, -29, 78], "ζ = 1": [-47, -47, 41]}, "(ζ, ζ, 0)": {"ζ = 0": [0, 0, 0], "ζ = 1/4": [7, 32, 59], "ζ = 1/2": [30, 56, 71], "ζ = 3/4": [28, 68, 73], "ζ = 1": [-47, -47, 41]}, "(ζ, ζ, ζ)": {"ζ = 0": [0, 0, 0], "ζ = 1/8*": [14, 14, 47], "ζ = 1/4*": [-5, -5, 64], "ζ = 1/3*": [-14, -14, 71], "ζ = 3/8*": [-11, -11, 77], "ζ = 1/2": [15, 15, 89]}}, "density_of_states": {"bin_width_cm-1": 5, "percent_of_modes": [1, 2, 5, 5, 6, 7, 7, 6, 5, 4, 5, 5, 6, 6, 8, 12, 4, 1], "percent_imaginary": 5.3}, "mean_frequency_cm-1": null, "zero_point_energy_meV_per_atom": null, "vibrational_entropy_J_per_K_mol_atoms": null, "isochoric_heat_capacity_J_per_K_mol_atoms": null}, "ground_state": {"method": "r²SCAN", "program": "our DFT code", "energy_above_hull_meV_per_atom": 246, "magnetic_order": "none"}, "notes_on_the_results": {"notes": ["The imaginary modes weren't calculated again with more k-points, although too few can make one where the bands are steep.", "There are imaginary modes at 1 of the 11 wavevectors that were calculated. The lowest calculated mode is 47i cm⁻¹ at X. It moves the atoms mostly across the wavevector. So the crystal, as calculated, would distort at 0 K, unless zero-point motion prevents it. Heat can make such a structure stable, which harmonic phonons can't show.", "The sums over the modes don't count as values, since they need every mode to be real. With every imaginary mode, which is 5.3% of all, taken as a real one of the same size, the sums over the zone give a mean frequency of 47 cm⁻¹, a zero-point energy of 8.7 meV per atom, and at 298 K an entropy of 66.7 and a heat capacity of 24.8 J/(K·mol of atoms).", "The remaining notes are on the crystal's structure and ground state.", "The crystal's relaxation began in space group Immm with 1 atom in the primitive cell, and ended within 0.03 Å of the higher symmetry of space group Fm-3m.", "Started from a learned potential's guess instead, DFT relaxes the crystal into another form, with space group I4/mmm and 27.22 Å³ per atom, which is 16 meV per atom lower.", "Another structure of this formula, a measured one (COD 9008568) in space group Fd-3m, lies 246 meV per atom below the crystal."]}, "run_times": {"this_property": ["Our DFT code, r²SCAN single point, 3 runs (1 atom, 8,192 k-points): 5 to 6 s each on 4 vCPUs (AMD EPYC), summing to 17 s.", "Our DFT code, r²SCAN single point, 11 runs: from 11 s (2 atoms, 4,096 k-points) to 53 s (8 atoms, 1,024 k-points) on 16 vCPUs (AMD EPYC), summing to 6.1 min.", "phonopy, phonon spectrum and thermal properties from given force constants (1 atom): 2 s on 4 vCPUs (AMD EPYC).", "phonopy, phonon density of states from given force constants (1 atom): 3 s on 4 vCPUs (AMD EPYC).", "phonopy, phonon dispersion from given force constants (1 atom): 2 s on 4 vCPUs (AMD EPYC).", "Together these used 99 vCPU-minutes."]}}